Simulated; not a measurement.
{"formula": "Ca2Ru2BP2", "space_group": "C2/m", "property": "relaxed structure and formation energy", "method": {"name": "r²SCAN", "program": "dft", "known_error": "On compounds other than oxides and halides in our tests, it missed measured formation enthalpies by 0.06 eV per atom and volumes by 1.6% on average. Its competing phases and elements may have used any of our builds. Put on one zero, their energies agreed within 0.13 meV per atom in nine of ten, but about one magnetic run in fifty ended in another state."}, "notes": ["A learned potential took the relaxation's first steps, and DFT finished it. No distortion of lower symmetry was looked for, except any that an order of spins or orbitals brings, so the crystal may be unstable against one.", "The hull is built from a list of measured and predicted phases of these elements, in the same method. Most of those were relaxed by a learned potential and then loosely by DFT, which in a few left the potential's cell as it was.", "In our tests the cohesive energies of 22 transition metals missed by 0.4 eV per atom on average, and a compound carries its elements' errors in proportion.", "The states at the Fermi level are averaged over about 0.1 eV.", "Our list of phases has no other structure of this formula, so none was compared."], "structure": {"cell": {"a": 11.123, "b": 4.001, "c": 6.9, "beta": 125.93}, "sites": [["Ca", "4i", 0.435, 0, 0.6833], ["Ru", "4i", 0.1982, 0, 0.0821], ["B", "2a", 0, 0, 0], ["P", "4i", 0.1869, 0, 0.7328]], "relaxed_in": "r²SCAN", "before_relaxation": {"source": "a calculated one from the Alexandria database", "space_group": "C2/m", "cell": {"a": 11.203, "b": 4.026, "c": 6.934, "beta": 126.35}, "sites": [["Ca", "4i", 0.4348, 0, 0.6846], ["Ru", "4i", 0.1989, 0, 0.0828], ["B", "2a", 0, 0, 0], ["P", "4i", 0.1852, 0, 0.7297]]}}, "values": {"formation_energy_eV_per_atom": -0.895, "energy_above_hull_meV_per_atom": 53, "cohesive_energy_eV_per_atom": 5.14, "band_gap_eV": 0.0, "states_at_fermi_level_per_eV_per_atom": 0.29, "unenhanced_sommerfeld_coefficient_mJ_per_K2_per_mol_of_atoms": 0.68, "density_g_per_cm3": 4.74, "volume_Å3_per_atom": 17.76, "magnetic_order": "none", "dimensions_of_bonding": 3, "is_polar": false, "nearest_neighbours_Å": {"Ru–B": 1.93, "Ru–P": 2.31, "Ca–B": 2.73}, "neighbours": {"Ca": "2 B at 2.73 Å, 5 P (1 at 2.97, 2 at 3.08 and 2 at 3.29 Å) and 6 Ru at 3.27 to 3.41 Å [1 more P at 3.75 Å]", "Ru": "1 B at 1.93 Å, 3 P (2 at 2.31 and 1 at 2.34 Å), 2 Ru at 2.85 Å and 6 Ca at 3.27 to 3.41 Å [RuBP₃ tetrahedron, angles 104 to 120°]", "B": "2 Ru at 1.93 Å (180° apart) and 4 Ca at 2.73 Å", "P": "3 Ru (2 at 2.31 and 1 at 2.34 Å) and 5 Ca (1 at 2.97, 2 at 3.08 and 2 at 3.29 Å)"}, "shortest_distances_of_other_pairs_Å": {"Ca–Ca": 3.57}, "lowest_mixture_of_other_formulas": [{"formula": "CaRu2P2", "space_group": "I4/mmm", "share_of_atoms": 0.443, "formation_energy_eV_per_atom": -1.028, "structure_is_from": "the Materials Project"}, {"formula": "Ca3P2", "space_group": "C2/m", "share_of_atoms": 0.272, "formation_energy_eV_per_atom": -1.334, "structure_is_from": "OQMD"}, {"formula": "Ca2Ru7B8", "space_group": "P4_2/m", "share_of_atoms": 0.264, "formation_energy_eV_per_atom": -0.455, "structure_is_by_analogy": true}, {"formula": "CaB6", "space_group": "Pm-3m", "share_of_atoms": 0.022, "formation_energy_eV_per_atom": -0.477, "structure_is_from": "the Materials Project"}], "energy_above_that_mixture_meV_per_atom": 53}, "notes_on_the_results": {"notes": ["Through its 5 P, Ca shares a face with 1 Ca, edges with 6 Ca and 2 Ru, and corners with 4 Ca (Ca–P–Ca 141°) and 11 Ru. Through its 3 P, Ru shares edges with 2 Ca and 2 Ru, and corners with 11 Ca and 2 Ru (Ru–P–Ru 120°). That count leaves out B.", "The formation energy is relative to fcc Ca, hcp Ru, α-rhombohedral B and black P (measured enthalpies usually start from red P or else from white P, which lies higher).", "No moments survive from a start with parallel spins."]}, "run_times": {"relaxation_and_ground_state": ["The learned potential PET-MAD, first guess at the structure, which DFT may not use (7 atoms): 12 s on 4 vCPUs (AMD EPYC).", "r²SCAN single point, 4 runs (7 atoms): from 6 s (240 k-points, light settings) to 22 s (672 k-points) on 4 vCPUs (AMD EPYC), summing to 48 s.", "r²SCAN relaxation (7 atoms, 288 k-points, 6 steps): 8 s on 16 vCPUs (AMD EPYC).", "r²SCAN single point with band energies (7 atoms, 360 k-points, bands at 482 k-points): 22 s on 16 vCPUs (Intel Xeon).", "Together these used 12 vCPU-minutes."]}}